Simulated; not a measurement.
{"formula": "BaAu2SiSe3S", "space_group": "P1", "property": "effective masses", "method": {"name": "r²SCAN+rVV10 without spin–orbit coupling or phonons, as the bare bands' conductivity masses, averaged over each edge's carriers at 300 K", "program": "The DFT code and BoltzTraP2 26.3.1", "known_error": "In our tests against HSE06 with spin–orbit coupling, r²SCAN's mean masses were 8% off for the electrons of 12 semiconductors and 13% off for the holes of nine, which were mostly too light."}, "notes": ["A carrier's mass is the harmonic mean over directions.", "The distance to the next band is the least at one k-point, among the states within 0.1 eV of the edge.", "Spin–orbit coupling on its heavy atoms can change the masses markedly.", "Coordinates of k are in the reciprocal axes of the conventional cell."], "caution": "The crystal's structure or ground state is in some doubt; see the notes after the results.", "structure": {"cell": {"a": 6.518, "b": 6.527, "c": 6.517, "alpha": 74.21, "beta": 60.23, "gamma": 60.78}, "sites": [["Ba", "1a", 0, 0, 0], ["Au", "1a", 0.1731, 0.3166, 0.3244], ["Au", "1a", 0.8344, 0.6671, 0.6837], ["Si", "1a", 0.4877, 0.5002, 0.5113], ["Se", "1a", 0.4648, 0.5118, 0.1677], ["Se", "1a", 0.5375, 0.8301, 0.4942], ["Se", "1a", 0.8411, 0.1634, 0.5232], ["S", "1a", 0.1521, 0.4924, 0.8264]], "relaxed_in": "r²SCAN+rVV10", "starting_structure": "a calculated one from the Open Quantum Materials Database"}, "values": {"electron_mass_mₑ": 0.29, "electron_masses_by_direction_mₑ": {"at 9° from a": 0.22, "at 8° from [01−1]": 0.29, "at 4° from [1−1−1]": 0.4}, "electron_density_of_states_mass_mₑ": 0.29, "effective_density_of_conduction_states_at_300_K_per_cm3": 3.9e+18, "conduction_bottom_at": "Γ", "distance_to_the_next_conduction_band_eV": 1.76, "hole_mass_mₑ": 0.44, "hole_masses_by_direction_mₑ": {"at 9° from [01−1]": 0.26, "at 10° from [1−1−1]": 0.43, "at 6° from a": 1.6}, "hole_density_of_states_mass_mₑ": 0.57, "effective_density_of_valence_states_at_300_K_per_cm3": 1.1e+19, "valence_top_at": "zone-boundary point k = (0, 0.5, 0.5)", "distance_to_the_next_valence_band_eV": 1.08}, "ground_state": {"method": "r²SCAN+rVV10", "program": "dft", "energy_above_hull_meV_per_atom": 46, "magnetic_order": "none"}, "notes_on_the_results": {"notes": ["The remaining notes are on the crystal's structure and ground state.", "At its size, the gap in r²SCAN+rVV10 is typically 20 to 40% too narrow, by our tests, and can be under half the real one."]}, "run_times": {"this_property": ["r²SCAN+rVV10 single point with band energies, 5 runs (8 atoms, 5×5×5 k-mesh): from 20 s (bands at 172 k-points) to 33 s (bands at 297 k-points) on 16 vCPUs (AMD EPYC), summing to 2.0 min.", "BoltzTraP2, band interpolation and Boltzmann transport (8 atoms, 2 bands, 693 irreducible k-points): 10 s on 4 vCPUs (Intel Xeon).", "Together these used 33 vCPU-minutes."]}}